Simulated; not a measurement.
{"formula": "SnCl4·3H2O", "space_group": "P2_1/c", "property": "Mössbauer parameters", "of": {"nucleus": "119Sn"}, "method": {"name": "r²SCAN+rVV10", "program": "dft", "known_error": "In our tests its isomer shifts missed 27 measured ones by 0.12 mm/s on average, and its splittings were typically a quarter off, and too large for tin(II)."}, "notes": ["The parameters are for atoms at rest. Velocities are for the γ ray of 23.87 keV. The splitting has the sign of eQVzz, for the excited level's tabulated quadrupole moment Q of −132 mb (Stone, IAEA, INDC(NDS)-0833, 2021).", "The isomer shift is against CaSnO₃ or SnO₂, from the density at the nucleus by a straight line that is fitted to the measured shifts of 27 sites. How well it ranks similar crystals hasn't been tested.", "Spin–orbit coupling is left out, which can move the gradients at and beside Sn. In our tests it moved some heavy elements' by next to nothing, and Bi's in Bi₂Se₃ by over half.", "The remaining notes are on the crystal's structure and ground state.", "In a crystal of molecules, the gap in r²SCAN+rVV10 was typically 35 to 45% narrower than by G₀W₀ in our tests."], "values": {"sites": {"Sn": {"isomer_shift_mm_per_s": 0.49, "quadrupole_splitting_mm_per_s": 0.72, "Vzz_1e21_V_per_m2": -8.64, "asymmetry": 0.26, "Vzz_axis": "towards a neighbouring Cl"}}}, "structure": {"cell": {"a": 6.247, "b": 10.924, "c": 11.774, "beta": 90.25}, "sites": [["Sn", "4e", 0.123, 0.2433, 0.3397], ["O", "4e", 0.0273, 0.6227, 0.7669], ["O", "4e", 0.0405, 0.6587, 0.5266], ["O", "4e", 0.3161, 0.7075, 0.9122], ["H", "4e", 0.0594, 0.1367, 0.0346], ["H", "4e", 0.055, 0.0523, 0.7066], ["H", "4e", 0.1397, 0.6461, 0.8232], ["H", "4e", 0.1582, 0.7062, 0.4894], ["H", "4e", 0.3986, 0.652, 0.9601], ["H", "4e", 0.4235, 0.7555, 0.8719], ["Cl", "4e", 0.2066, 0.6331, 0.1857], ["Cl", "4e", 0.2544, 0.0936, 0.4736], ["Cl", "4e", 0.2814, 0.1399, 0.1776], ["Cl", "4e", 0.4029, 0.1144, 0.865]], "relaxed_in": "r²SCAN+rVV10", "starting_structure": "a measured one from the Crystallography Open Database"}, "ground_state": {"method": "r²SCAN+rVV10", "program": "dft", "energy_above_hull_meV_per_atom": 0, "magnetic_order": "none"}, "notes_on_the_results": {"notes": ["By Löwdin's projections, Sn's valence shell holds 0.98 s and 1.66 p electrons, of which the p orbital along the axis of Vzz holds 0.58 electrons, and the two across it 0.54 each on average. These counts move charge from anions to cations, so they compare only between sites with like neighbours, and to about 0.03 electron. In our tests an imbalance of under 0.2 electron followed the gradient poorly. In a few test crystals an s electron was worth about +3.6 mm/s of shift, and a p electron −0.4."]}, "run_times": {"this_property": ["r²SCAN+rVV10 single point with electric field gradients (56 atoms, 54 k-points): 20 s on 16 vCPUs (AMD EPYC).", "r²SCAN+rVV10 single point (56 atoms, 54 k-points): 31 s on 16 vCPUs (AMD EPYC).", "Together these used 14 vCPU-minutes."]}}